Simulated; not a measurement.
{"formula": "CrTi2Te6", "space_group": "C2/m", "property": "orbital make-up of the electronic states", "method": {"name": "r²SCAN+rVV10, with Löwdin's projections of the states", "program": "our DFT code", "known_error": "In our tests on 61 crystals, our DFT code and VASP agreed within 0.05 eV on a centre and 1 point on a share nine times in ten, but another choice of orbitals often changes a share by 10 to 60% of itself, and typically moves a centre by 0.1 eV, or by 0.3 for an early metal's d and 0.7 for a metal's p."}, "notes": ["Our DFT code projects the states on free atoms' orbitals, made orthogonal by Löwdin's method, and our own script averages over energy, so counts and shares are approximate.", "A shell's centre is the mean energy of the middle 80% of its filled states, over all its element's atoms, and its marks are the means around their 10% and 90% points. Its count includes its share of the bonds, so a formally empty shell has one too.", "Energies are from the Fermi level, and states are counted down to −17 eV. A shell may have gaps between its marks, so its centre is a mean and needn't be a level. Weight in a distant band can pull a mark far out, and the centre too.", "Densities of states are of both spins, and are converged to about 5%, except beside narrow peaks and in dips. Those at the Fermi level are averaged over about 0.1 eV, so beside a steep edge they take in its tail.", "The rest of the states lies in shells that aren't named, such as most elements' outer s, or in no orbital, as between the atoms. Most metals' empty p shells aren't projected on, so their neighbours' counts and shares take in part of that weight.", "These states are calculated without spin–orbit coupling, which would split Te 5p.", "The remaining notes are on the crystal's structure and ground state.", "r²SCAN+rVV10 can give a metal moments that are too large, or that the real one lacks, and can choose the wrong order."], "caution": "The crystal's structure or ground state is in some doubt; see the notes after the results.", "structure": {"cell": {"a": 14.576, "b": 3.809, "c": 9.264, "beta": 108.92}, "sites": [["Cr", "2a", 0, 0, 0], ["Ti", "4i", 0.3352, 0, 0.6718], ["Te", "4i", 0.0239, 0, 0.3049], ["Te", "4i", 0.3074, 0, 0.3595], ["Te", "4i", 0.362, 0, 0.9763]], "relaxed_in": "r²SCAN+rVV10", "starting_structure": "a calculated one from the Alexandria database"}, "values": {"filled_shells": {"Cr 3d": {"electrons_per_atom": 4.9, "centre_eV": -2.04, "lower_mark_eV": -4.2, "upper_mark_eV": -0.9}, "Ti 3d": {"electrons_per_atom": 2.8, "centre_eV": -2.26, "lower_mark_eV": -5.7, "upper_mark_eV": -0.8}, "Te 5s": {"electrons_per_atom": 1.8, "centre_eV": -11.04, "lower_mark_eV": -11.9, "upper_mark_eV": -8.2}, "Te 5p": {"electrons_per_atom": 4.3, "centre_eV": -2.65, "lower_mark_eV": -4.5, "upper_mark_eV": -0.9}}, "states_at_the_fermi_level_per_eV_per_atom": 0.25, "mean_states_per_eV_per_atom_in_ranges_from_the_fermi_level": {"−1.5 to 0 eV": 0.67, "−0.3 to 0 eV": 0.26, "0 to 0.3 eV": 0.29, "0 to 1.5 eV": 0.82}, "shares_at_the_fermi_level_percent": {"Te 5p": 62, "Ti 3d": 26, "Cr 3d": 7, "Te 5s": 1, "the rest": 3}, "states_at_the_fermi_level_per_eV_per_atom_of_its_element": {"Cr 3d": 0.17, "Ti 3d": 0.3, "Te 5s": 0.004, "Te 5p": 0.24}}, "ground_state": {"method": "r²SCAN+rVV10", "program": "our DFT code", "energy_above_hull_meV_per_atom": 3, "magnetic_order": "antiferromagnetic", "kind_of_order_is_decided_in_this_method": false}, "notes_on_the_results": {"notes": ["Within 1.5 eV of the Fermi level the density of states, per eV and atom and averaged over about 0.1 eV, is highest (1.84) at +1.40 eV. Within 1.5 eV of the Fermi level it is lowest (0.25) at −0.05 eV.", "The remaining notes are on the crystal's structure and ground state.", "The magnetic order is undecided, since the lowest states are too close to rank with confidence."]}, "run_times": {"this_property": ["Our DFT code, r²SCAN+rVV10 single point with density of states (18 atoms, 10×10×10 k-mesh, 18×18×18 k-mesh for the density of states, spin-polarised): 14 min on 32 vCPUs (AMD EPYC)."]}}